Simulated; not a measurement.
{"formula": "Ba2BiIrO6", "space_group": "P-1", "property": "lattice thermal conductivity", "of": {"temperature_K": 300}, "method": {"name": "harmonic phonons by finite displacements in r²SCAN", "program": "Our DFT code for the forces and phonopy 4.13 for the interpolation, with our own scripts for the force constants and sums", "known_error": "In our tests of r²SCAN, 11 of 136 crystals with a measured structure had an imaginary mode, and in 7 crystals whose lowest mode was at 20i to 73i cm⁻¹, VASP's lay within 9 cm⁻¹ of it."}, "notes": ["Wavevectors q are in the reciprocal axes of the conventional cell.", "The vibrations are calculated without spin–orbit coupling, which can shift them with such heavy atoms.", "The remaining notes are on the crystal's structure and ground state.", "The crystal's structure is within 0.1 Å of space group R-3.", "The magnetic orders were compared without spin–orbit coupling, which is strong on Ir, and can change which is lowest.", "r²SCAN can choose the wrong magnetic order, or give one to a crystal that really has none."], "caution": "Some of these results are doubtful; see the notes after them.", "values": {"conductivity_W_per_m_K": null}, "structure": {"cell": {"a": 5.953, "b": 5.959, "c": 5.962, "alpha": 60.95, "beta": 60.95, "gamma": 60.96}, "sites": [["Ba", "2i", 0.2514, 0.2514, 0.2515], ["Bi", "1a", 0, 0, 0], ["Ir", "1h", 0.5, 0.5, 0.5], ["O", "2i", 0.2287, 0.3105, 0.7301], ["O", "2i", 0.265, 0.7761, 0.687], ["O", "2i", 0.3132, 0.7272, 0.2241]], "relaxed_in": "r²SCAN", "starting_structure": "a calculated one from the Materials Project"}, "ground_state": {"method": "r²SCAN", "program": "our DFT code", "energy_above_hull_meV_per_atom": 20, "magnetic_order": "antiferromagnetic"}, "notes_on_the_results": {"notes": ["No conductivity was calculated, since the Boltzmann equation needs every phonon to be real.", "With so small a gap the electrons are smeared by 0.15 eV, as a metal's are, which can put some of them across it.", "There are imaginary modes at 7 of the 8 wavevectors that were calculated. The lowest calculated mode is 468i cm⁻¹ at q = (1/2, 1/2, 1/2). It has 95% of its kinetic energy on O. O moves furthest. So the crystal, as calculated, would distort at 0 K.", "In a magnet with a gap, an imaginary mode of over half the spectrum's highest frequency may mean that the electrons' calculated state is itself unstable, or nearly so, to another order of charges or orbitals. Its size may then be far off, and it needn't show that the real crystal distorts.", "The remaining notes are on the crystal's structure and ground state.", "Without a U, the gap in r²SCAN of a compound with moments on an open d shell can be several times too narrow."]}, "run_times": {"this_property": ["Our DFT code, r²SCAN single point, 151 runs (spin-polarised): from 76 s (20 atoms, 240 k-points) to 8.7 min (40 atoms, 120 k-points) on 16 vCPUs (AMD EPYC), summing to 12 h.", "phonopy, phonon spectrum and thermal properties from given force constants (10 atoms): 2 s on 4 vCPUs (Intel Xeon).", "phonopy, phonon density of states from given force constants (10 atoms): 1 s on 4 vCPUs (Intel Xeon).", "Together these used 190 vCPU-hours."]}}